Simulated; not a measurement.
{"formula": "UCoSiC", "space_group": "P4/nmm", "property": "Bader charges", "method": {"name": "r²SCAN, with Bader's analysis of the density", "program": "our DFT code", "known_error": "In our tests on over 100 crystals, our DFT code's and VASP's mean charges of an element differed by 0.01 e in the median, and by about 0.3 e at most, in perchlorates, where our DFT code's match a calculation with all the electrons."}, "notes": ["A Bader charge is not an oxidation state: in a salt it's usually smaller, and in an alloy it also counts how the atoms share the space.", "Our own script averages the atoms' charges, and gives any maximum of the density on a bond between two like atoms of a non-metal or metalloid to those atoms.", "Electrons between the atoms, as in an electride, count as an atom's unless the density has a maximum there.", "The values leave out spin–orbit coupling.", "The remaining notes are on the crystal's structure and ground state.", "r²SCAN puts the magnetic metals Cr, Fe and Co too low in energy beside many of their compounds, so one that has been made can seem unstable, most of all where that element is among its competing phases.", "A partly filled 5f shell has several states in r²SCAN, and a calculation can end in one that is up to 0.1 eV per atom above the lowest, with another gap and another ranking of the magnetic orders. In our tests, r²SCAN's volumes for metals with moments on uranium ran from 4% too small to 7% too large. In our tests against measurement, r²SCAN bound uranium's carbides too weakly, by 0.05 to 0.3 eV per atom, and most where they have least carbon.", "DFT can miss strong correlation in the 5f bands of uranium, so the real states at the Fermi level may be quite different.", "r²SCAN can give a metal moments that are too large, or that the real one lacks, and can choose the wrong order."], "caution": "The crystal's structure or ground state is in some doubt; see the notes after the results.", "values": {"mean_charges_e": {"U": 1.89, "Co": -0.69, "Si": 0.87, "C": -2.06}, "mean_basin_volumes_Å3": {"U": 18.0, "Co": 13.1, "Si": 9.9, "C": 14.0}}, "structure": {"origin_choice": 2, "cell": {"a": 3.691, "c": 8.081}, "sites": [["U", "2c", 0.25, 0.25, 0.335], ["Co", "2a", 0.75, 0.25, 0], ["Si", "2c", 0.25, 0.25, 0.8492], ["C", "2c", 0.25, 0.25, 0.618]], "relaxed_in": "r²SCAN", "starting_structure": "a calculated one from the Alexandria database"}, "ground_state": {"method": "r²SCAN", "program": "our DFT code", "energy_above_hull_meV_per_atom": 24, "magnetic_order": "antiferromagnetic"}, "notes_on_the_results": {"notes": ["The remaining notes are on the crystal's structure and ground state.", "The ground state's moments on uranium are the spins alone, without the orbital moments that spin–orbit coupling brings. The real moments on uranium, and their order, may be quite different, and in many such metals they vanish.", "A distortion to a lower symmetry strains the crystal by up to 1.1% and shifts atoms by up to 0.03 Å, which is averaged out in the structure that is given.", "Spin–orbit coupling takes the ground state's density of states at the Fermi level from 0.12 to 0.24 per eV per atom."]}, "run_times": {"this_property": ["Our DFT code, r²SCAN single point with Bader charges (16 atoms, 400 k-points, spin-polarised): 13 min on 16 vCPUs (Intel Xeon)."]}}